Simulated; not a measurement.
{"material": "amorphous SiO₂/largely crystalline HfO₂ with an oxide layer of 75% Po and 25% La", "family": "dipole layers between amorphous silica and largely crystalline hafnia", "design": {"dopant": "La", "codopant": "Po", "share": 75}, "added_cations_1e14_per_cm2": {"La": 1.81, "Po": 5.44}, "method": "Learned potentials made this structure. NEP89 quenched the two films, and PET-MAD relaxed them, and then, with every mass set to 25 u, melted the middle of the stack at 5000 K, held it at 3200 K for 4.5 ps, cooled it to 1400 K in 9 ps and then to 100 K, and relaxed it. r²SCAN at 500 eV (PAW, Γ point, dipole correction) then relaxed it for up to 12 steps, towards 0.12 eV/Å. Atoms tagged 0 stayed where the potentials put them, and those tagged 2 moved as one body. The undoped stacks' and crystalline oxides' values were calculated beforehand in the DFT code, with the same PAW files. A threshold shift is the vacuum step of a blank, which is the same stack with a layer of HfO₂, less this stack's.", "check_against_measurements": "This method missed its check: for six elements, differences between mean shifts were 0.32 V off, where 0.25 was allowed and predicting no change gives 0.44. That supports a large change's direction, and not its size. The other quantities are unchecked. No measured shift was compared for Po.", "limits": "There is no silicon channel, gate metal or fixed charge, and the layer was put at the interface by hand. The potentials have no explicit long-range electrostatics. PET-MAD's energies favour large dipoles more than r²SCAN's do, so it probably exaggerates differences between layers. The slab's free faces can set its gap. The melt's height is fixed by an assumed volume for each oxide, which the added thickness mostly repeats.", "note": "This is one small glass. Its step scatters from glass to glass by 0.6 to 1.2 V, depending on the layer, so only the mean of many is a prediction. A state's shares are as the DFT code divides it among the atoms, and another division would give other shares.", "zero_of_the_shifts": "The blank only adds HfO₂ to HfO₂, which should shift nothing, yet its vacuum step lies 0.26 ± 0.05 V from that of the stack with no layer, for an unknown cause. So the zero of these shifts is unsure by about that much, and those from the blank were mostly more negative than the measured ones.", "threshold_shift_of_all_cells_V": {"mean": -0.697, "standard_error": 0.066, "cells": 127, "mean_from_the_stack_with_no_layer": -0.438}, "r2SCAN": {"vacuum_step_hafnia_less_silica_eV": -0.247, "slab_gap_eV": 3.35, "highest_filled_state_shares": {"Si": 0.0, "O": 0.95, "Hf": 0.05, "La": 0.0, "Po": 0.0}, "lowest_empty_state_shares": {"Si": 0.04, "O": 0.51, "Hf": 0.04, "La": 0.02, "Po": 0.39}, "threshold_shift_V": -1.171, "largest_force_left_eV_per_angstrom": 0.109, "dopants": {"La": {"effective_coordination_number": 5.19, "oxygen_bond_angstrom": 2.371, "share_of_its_oxygens_on_Si": 0.45, "share_of_its_oxygens_on_Hf": 0.55}, "Po": {"effective_coordination_number": 3.79, "oxygen_bond_angstrom": 2.081, "share_of_its_oxygens_on_Si": 0.26, "share_of_its_oxygens_on_Hf": 0.65}}, "Si_O_Si_bridges": 42, "oxygens_on_one_Si": 12, "O_O_bonds": 0}, "structure_from_the_learned_potentials": {"cell_angstrom": [10.5, 10.5, 30.0], "elements": "Si O O Si Si Si Si O O Si Si O Si O O O O O O Si O O Si O O O O Si O Si O Si O O O O O O Si O O O Si O Si O Si Si O Si O Si Si O O Si O O O O O O O Si O Si O O O O O O O O O Hf Hf Hf O O O Hf O Hf O Hf O Hf Hf Hf O O O Hf O O Hf Hf O O Hf Hf O O O Hf O O Hf O O Hf O O O O O Hf Hf O O Hf O O Hf O O Hf Hf O O O O O O O O O O O Hf O O O La Po Po La O Po O O Po O O O Po O O O O O O O Po O O", "tags": "00011000001101010111011001100101111101110100111110001101111001001010101012121222221222212211211211212121112211121121212211221222211121121121112211111111111111111111111", "positions_angstrom": [[0.76, 0.581, 6.096], [4.452, 4.374, 8.262], [8.65, 3.185, 6.986], [4.107, 0.588, 13.233], [9.974, 5.38, 10.415], [4.683, 7.5, 6.796], [5.706, 1.906, 6.189], [0.191, 9.733, 6.803], [2.17, 0.05, 5.444], [8.631, 1.666, 6.396], [6.064, 7.026, 10.714], [2.05, 8.349, 10.086], [9.533, 9.768, 7.946], [9.171, 10.477, 15.741], [4.379, 6.017, 6.183], [9.891, 0.13, 12.747], [1.183, 1.844, 7.022], [0.256, 1.27, 17.394], [8.625, 2.395, 12.609], [8.441, 0.816, 12.488], [5.341, 3.475, 5.924], [5.633, 10.07, 9.552], [5.359, 4.682, 12.683], [3.704, 10.429, 7.699], [3.813, 7.754, 8.152], [7.535, 4.015, 18.309], [8.942, 2.644, 16.028], [9.352, 4.511, 7.589], [2.787, 3.875, 6.286], [9.246, 1.231, 16.822], [4.206, 8.718, 5.806], [8.005, 9.698, 14.904], [10.282, 9.547, 9.413], [7.09, 8.965, 15.971], [7.638, 0.283, 11.188], [7.467, 0.262, 13.781], [7.197, 1.58, 5.646], [4.471, 7.225, 10.541], [3.16, 4.416, 9.3], [6.173, 5.78, 11.776], [8.646, 0.603, 7.639], [3.468, 3.96, 10.806], [1.56, 3.396, 7.233], [2.054, 3.38, 8.778], [3.195, 7.342, 9.56], [0.667, 4.619, 11.254], [0.42, 8.282, 10.252], [4.076, 2.53, 11.242], [10.429, 6.822, 9.737], [7.62, 7.162, 7.944], [9.89, 1.242, 5.403], [4.726, 0.668, 8.729], [6.237, 9.952, 11.068], [0.044, 8.331, 11.845], [8.622, 8.436, 7.942], [10.272, 9.113, 13.232], [6.964, 6.786, 9.397], [4.172, 1.644, 9.899], [9.913, 4.593, 13.879], [9.582, 4.357, 9.185], [0.354, 4.46, 6.954], [1.721, 3.134, 14.379], [4.675, 0.869, 5.469], [4.265, 4.461, 6.638], [3.232, 1.67, 12.318], [3.661, 10.243, 6.074], [2.538, 5.887, 9.361], [8.454, 5.859, 7.36], [8.085, 1.047, 17.91], [5.608, 1.663, 7.806], [8.793, 5.698, 11.427], [6.298, 7.531, 7.058], [6.286, 9.954, 18.904], [6.686, 1.554, 24.594], [7.352, 6.999, 18.483], [5.247, 1.553, 23.069], [4.031, 6.015, 15.243], [0.003, 5.048, 23.064], [6.36, 10.302, 22.782], [9.13, 5.047, 24.533], [3.834, 6.808, 22.589], [10.498, 1.552, 23.066], [4.979, 5.122, 20.956], [5.245, 8.554, 23.074], [3.832, 10.306, 22.586], [7.833, 10.301, 24.167], [9.092, 3.293, 22.581], [8.859, 6.92, 20.362], [7.836, 6.8, 24.167], [7.836, 3.298, 24.165], [5.395, 3.168, 12.023], [4.064, 5.346, 13.328], [3.874, 8.558, 24.546], [6.206, 2.042, 18.49], [4.25, 1.373, 18.526], [9.086, 6.803, 22.582], [1.108, 8.516, 19.327], [0.889, 1.689, 19.355], [1.434, 8.553, 24.594], [10.247, 5.109, 20.912], [2.583, 6.803, 24.171], [8.743, 3.401, 20.522], [6.369, 3.301, 22.773], [1.781, 10.376, 19.072], [9.809, 6.09, 18.543], [3.44, 6.625, 20.48], [1.119, 3.3, 22.774], [6.691, 5.049, 24.594], [3.746, 3.29, 20.394], [7.475, 8.325, 20.903], [3.292, 9.917, 13.887], [2.585, 3.3, 24.168], [6.343, 4.499, 14.019], [3.485, 4.521, 16.352], [1.112, 6.802, 22.781], [2.712, 8.463, 20.635], [1.11, 10.304, 22.78], [5.774, 8.191, 17.578], [2.581, 10.304, 24.17], [9.126, 8.552, 24.537], [0.98, 8.435, 17.258], [6.244, 5.389, 19.262], [3.876, 1.553, 24.543], [3.841, 3.299, 22.585], [0.954, 4.954, 19.247], [6.361, 6.803, 22.783], [1.439, 5.05, 24.594], [10.497, 8.553, 23.066], [5.252, 5.05, 23.07], [2.437, 4.868, 20.714], [5.025, 1.663, 20.964], [10.434, 8.161, 20.932], [9.082, 10.303, 22.58], [7.675, 5.228, 20.662], [2.482, 1.611, 20.728], [6.686, 8.552, 24.597], [4.845, 6.96, 19.062], [4.06, 9.058, 17.195], [1.433, 1.556, 24.595], [10.147, 1.713, 20.886], [9.136, 4.378, 17.144], [4.839, 1.508, 14.378], [3.879, 5.051, 24.539], [9.126, 1.547, 24.54], [8.253, 6.044, 13.526], [2.396, 9.328, 15.875], [3.802, 0.11, 20.096], [9.35, 7.774, 16.845], [0.729, 8.877, 14.444], [8.019, 10.095, 20.057], [6.596, 8.396, 11.418], [2.143, 3.25, 18.844], [6.641, 2.453, 14.7], [8.791, 8.563, 13.948], [7.363, 2.089, 20.182], [10.014, 3.356, 18.931], [2.105, 3.079, 16.381], [9.353, 8.942, 18.876], [8.636, 5.794, 15.906], [2.766, 7.444, 15.294], [5.078, 3.738, 18.905], [5.99, 2.555, 16.531], [0.743, 4.493, 16.959], [5.538, 6.734, 16.192], [0.298, 3.245, 12.804], [5.195, 0.046, 12.133], [1.962, 6.676, 19.012]]}, "structure_after_r2SCAN": {"cell_angstrom": [10.5, 10.5, 30.0], "elements": "Si O O Si Si Si Si O O Si Si O Si O O O O O O Si O O Si O O O O Si O Si O Si O O O O O O Si O O O Si O Si O Si Si O Si O Si Si O O Si O O O O O O O Si O Si O O O O O O O O O Hf Hf Hf O O O Hf O Hf O Hf O Hf Hf Hf O O O Hf O O Hf Hf O O Hf Hf O O O Hf O O Hf O O Hf O O O O O Hf Hf O O Hf O O Hf O O Hf Hf O O O O O O O O O O O Hf O O O La Po Po La O Po O O Po O O O Po O O O O O O O Po O O", "tags": "00011000001101010111011001100101111101110100111110001101111001001010101012121222221222212211211211212121112211121121212211221222211121121121112211111111111111111111111", "positions_angstrom": [[0.76, 0.581, 6.096], [4.452, 4.374, 8.262], [8.65, 3.185, 6.986], [4.455, 0.684, 13.262], [10.018, 5.408, 10.377], [4.683, 7.5, 6.796], [5.706, 1.906, 6.189], [0.191, 9.733, 6.803], [2.17, 0.05, 5.444], [8.631, 1.666, 6.396], [6.114, 7.076, 10.708], [2.094, 8.37, 10.059], [9.533, 9.768, 7.946], [9.491, 10.653, 15.579], [4.379, 6.017, 6.183], [10.1, 0.172, 12.533], [1.183, 1.844, 7.022], [0.634, 1.38, 17.228], [8.808, 2.416, 12.407], [8.642, 0.842, 12.305], [5.341, 3.475, 5.924], [5.696, 10.085, 9.504], [5.516, 4.696, 12.626], [3.704, 10.429, 7.699], [3.813, 7.754, 8.152], [7.913, 4.154, 18.165], [9.315, 2.785, 15.92], [9.352, 4.511, 7.589], [2.787, 3.875, 6.286], [9.605, 1.368, 16.704], [4.206, 8.718, 5.806], [8.303, 9.845, 14.82], [10.306, 9.549, 9.394], [7.378, 9.17, 15.912], [7.83, 0.266, 11.026], [7.724, 0.326, 13.649], [7.197, 1.58, 5.646], [4.521, 7.282, 10.555], [3.169, 4.4, 9.318], [6.28, 5.848, 11.758], [8.646, 0.603, 7.639], [3.446, 3.91, 10.818], [1.56, 3.396, 7.233], [2.054, 3.38, 8.778], [3.24, 7.346, 9.576], [0.72, 4.67, 11.217], [0.467, 8.273, 10.196], [4.163, 2.53, 11.243], [10.487, 6.824, 9.648], [7.62, 7.162, 7.944], [9.89, 1.242, 5.403], [4.726, 0.668, 8.729], [6.392, 10.0, 10.979], [0.12, 8.283, 11.792], [8.622, 8.436, 7.942], [10.531, 9.206, 13.12], [6.975, 6.787, 9.384], [4.165, 1.616, 9.906], [9.902, 4.59, 13.79], [9.582, 4.357, 9.185], [0.354, 4.46, 6.954], [1.905, 3.419, 14.274], [4.675, 0.869, 5.469], [4.265, 4.461, 6.638], [3.428, 1.665, 12.394], [3.661, 10.243, 6.074], [2.593, 5.886, 9.411], [8.454, 5.859, 7.36], [8.449, 1.142, 17.781], [5.608, 1.663, 7.806], [8.857, 5.792, 11.383], [6.298, 7.531, 7.058], [6.627, 10.049, 18.819], [7.093, 1.636, 24.449], [7.679, 7.143, 18.342], [5.655, 1.635, 22.923], [4.308, 6.14, 15.134], [0.411, 5.13, 22.919], [6.768, 10.384, 22.636], [9.538, 5.129, 24.387], [4.242, 6.89, 22.444], [10.905, 1.634, 22.92], [5.35, 5.214, 20.807], [5.653, 8.636, 22.929], [4.24, 10.388, 22.441], [8.241, 10.383, 24.021], [9.5, 3.375, 22.436], [9.237, 6.994, 20.286], [8.243, 6.882, 24.022], [8.244, 3.38, 24.019], [5.524, 3.234, 11.876], [4.221, 5.352, 13.271], [4.282, 8.64, 24.401], [6.557, 2.078, 18.384], [4.615, 1.41, 18.33], [9.494, 6.885, 22.437], [1.487, 8.617, 19.203], [1.266, 1.778, 19.2], [1.841, 8.635, 24.448], [10.628, 5.194, 20.769], [2.991, 6.885, 24.026], [9.136, 3.492, 20.394], [6.776, 3.383, 22.628], [2.153, 10.472, 18.907], [10.147, 6.202, 18.433], [3.812, 6.705, 20.348], [1.527, 3.382, 22.628], [7.099, 5.131, 24.449], [4.117, 3.371, 20.264], [7.862, 8.412, 20.8], [3.862, 9.966, 14.046], [2.992, 3.382, 24.022], [6.54, 4.529, 13.931], [3.846, 4.642, 16.275], [1.52, 6.884, 22.635], [3.134, 8.569, 20.462], [1.518, 10.386, 22.635], [6.072, 8.309, 17.484], [2.988, 10.386, 24.025], [9.534, 8.635, 24.392], [1.258, 8.52, 17.149], [6.618, 5.466, 19.129], [4.284, 1.635, 24.398], [4.249, 3.381, 22.44], [1.334, 5.055, 19.104], [6.768, 6.886, 22.638], [1.847, 5.132, 24.448], [10.905, 8.635, 22.921], [5.66, 5.132, 22.925], [2.807, 4.95, 20.571], [5.411, 1.737, 20.784], [10.828, 8.235, 20.799], [9.49, 10.385, 22.434], [8.042, 5.315, 20.535], [2.85, 1.703, 20.574], [7.094, 8.634, 24.452], [5.191, 7.007, 18.898], [4.306, 9.114, 17.182], [1.841, 1.638, 24.45], [10.516, 1.783, 20.721], [9.49, 4.53, 17.02], [5.209, 1.734, 14.262], [4.287, 5.134, 24.394], [9.534, 1.629, 24.394], [8.388, 6.208, 13.486], [2.695, 9.384, 15.838], [4.162, 0.197, 19.929], [9.576, 7.934, 16.814], [1.144, 9.157, 14.198], [8.371, 10.192, 19.999], [6.689, 8.444, 11.378], [2.514, 3.342, 18.674], [7.019, 2.572, 14.625], [9.112, 8.668, 13.949], [7.761, 2.189, 20.04], [10.388, 3.456, 18.784], [2.438, 3.245, 16.228], [9.73, 9.161, 18.804], [8.928, 5.957, 15.808], [2.986, 7.511, 15.229], [5.469, 3.795, 18.793], [6.382, 2.659, 16.439], [1.107, 4.642, 16.838], [5.843, 6.941, 15.97], [0.426, 3.32, 12.762], [5.453, 0.191, 12.065], [2.329, 6.771, 18.884]]}, "run_times": ["melt and quench of 2 cells with the learned potential PET-MAD, 64 runs (167 atoms): 2,121 to 5,614 s each on 4 vCPUs (AMD EPYC, Intel Xeon).", "r²SCAN relaxation, 128 runs (167 atoms): 525 to 2,650 s each on 16 vCPUs (AMD EPYC, Intel Xeon).", "HSE06 single point, 4 runs (167 atoms): 605 to 1,013 s each on 16 vCPUs (AMD EPYC)."]}